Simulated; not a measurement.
{"film": "amorphous SiOₓ with x = 1.5", "guest": "Mn", "method": "Plane-wave PAW DFT in our DFT code, at Γ, in fixed periodic cells with one added atom of the guest. Many starts were proposed by a learned potential, and r²SCAN found every structure here, with a cutoff of 330 eV, coarse grids and a held total spin. Energies are single points at those structures, with a free spin and the program's search for lower electronic states, in r²SCAN, r²SCAN+rVV10 and PBEsol at 570 eV, and in HSE06 and DD-PBE0 at 510 eV. (The cutoffs are smooth, and the program's warnings quote their upper ends, 10% higher.) Another method may prefer another site, spin or path than r²SCAN's. DD-PBE0 is PBE0 with 1/ε∞ of exact exchange, here 0.39. A full shell with a wide gap was tested for a magnetic state only in r²SCAN. There is no spin–orbit coupling, and no thermal or zero-point term. A cell's highest filled and lowest empty Kohn–Sham levels are given where they lie at the guest, shifted for its images, which can put them outside the gap.", "cells": "The film is modelled by 5 periodic cells, with no surface, which were chosen from 12 for a low energy and a wide gap. Each was built from chosen groups, with no dangling bond, by Wooten, Winer and Weaire's bond switching on our own rough springs, at a chosen 2.2 g/cm³, so its chemistry is assumed, and a deposited film has more defects. The learned potential PET-MAD-S 1.6 then relaxed each, with or without a brief anneal, and kept whichever of 60 or more local disturbances lowered it, and r²SCAN+rVV10 relaxed it to zero stress. This record uses 2 of them.", "check_against_measurements": "We found no measured energy of solution or charge level to check these against. Ten ions' bonds in silica, two silicate glasses and As₂Se₃ were a mean of 3.7% from those in X-ray absorption, and mostly too long, which missed our mark of 3%. The measured ions have compensating charges nearby, which these lack, and six are in a glass of another composition.", "known_errors": "Cells scatter by a median 0.14 eV, and in 10 trials another seed's first search moved the stablest energy by a mean of 0.15 eV (each about 6% of a typical one), and at worst by 0.65 eV. In cells four times as large, 9 energies at charge +1 moved by a mean of 0.02 eV (about 1%), 16 at +2 by 0.10 eV (2%), and 10 at higher charges by 0.25 eV (5%), and at worst by 0.53 eV. About a tenth of charged sites have a potential that is centred away from the guest, and can be further off. VASP's r²SCAN, at the same structures, differed from 21 energies of solution by a mean of 0.04 eV (1.5%). A search twice as hard found a site over 0.1 eV lower for 16 of 81 charges, and ended that much higher for 3. Real films have rarer and deeper sites, and other defects, than a few small cells do, and their density may differ.", "film_alone": {"atoms_in_a_cell": {"Si": 44, "O": 66}, "density_g_per_cm3": 2.22, "r²SCAN_permittivity_at_Γ_as_a_median_of_three_cells": {"static": 4.45, "optical": 2.58}, "gap_at_Γ_eV": {"r²SCAN": 3.25, "r²SCAN+rVV10": 3.2, "PBEsol": 2.83, "HSE06": 4.02, "DD-PBE0": 5.84}}, "definitions": "An energy of solution is that of moving one atom from its own crystal (Mn started in its antiferromagnetic tetragonal (γ) form, which in r²SCAN and r²SCAN+rVV10 slides to bcc, relaxed in each semilocal method on a dense mesh), or from the vacuum, to the lowest site found in a cell. Any electrons go to or from the middle of that method's gap. A real contact sets another Fermi level, and each eV higher adds the charge × 1 eV, so a negative energy needn't mean that the metal dissolves. A charge is the whole cell's, and needn't be the guest's oxidation state. Its images are corrected by Kumagai and Oba's scheme. Charges from 0 to +3 were tried. A learned potential relaxed over 100 starts in a cell, in its voids and its bonds, and at each charge r²SCAN relaxed the lowest few and some others. The guest replaces no atom, so a slow reaction with the film could end lower. A charge has values only if r²SCAN leaves no loose electron, hole or spin in the film in at least half of the cells, though the film's own bonds may take up or give a pair of electrons. A level under 0 or over the gap lies in a band. Two of the film's atoms count as bonded up to 0.33 Å over their covalent radii's sum, unless both are Si, Ge, B or P and they share two or more N, O or C neighbours. A bond is listed as broken or made only if their distance also changes by over 0.5 Å, and a metal's contacts with metals, Si or Ge aren't listed.", "stablest_charge_at_mid-gap": {"r²SCAN": "0", "r²SCAN+rVV10": "0", "PBEsol": "0", "HSE06": "0", "DD-PBE0": "0"}, "references'_moments_μB": {"the_free_atom": 5.0, "an_atom_of_its_crystal": {"r²SCAN": 3.7, "r²SCAN+rVV10": 3.7, "PBEsol": 0.9}}, "mean_charge_levels_over_the_valence_edge_eV": {"r²SCAN": {"+2/+1": 0.73, "+1/0": 1.36}, "r²SCAN+rVV10": {"+2/+1": 0.73, "+1/0": 1.34}, "PBEsol": {"+2/+1": 0.24, "+1/0": 1.3}, "HSE06": {"+2/+1": 1.45, "+1/0": 1.78}, "DD-PBE0": {"+2/+1": 2.66, "+1/0": 2.72}}, "methods_agree_on": {"the_stablest_charge": true, "the_sign_from_its_crystal": true, "the_sign_from_the_free_atom": true}, "by_charge": {"+1": {"mean_from_its_crystal_eV": {"r²SCAN": 2.39, "r²SCAN+rVV10": 2.32, "PBEsol": 3.14}, "mean_from_the_free_atom_eV": {"r²SCAN": -0.83, "r²SCAN+rVV10": -1.14, "PBEsol": -1.41, "HSE06": -0.22, "DD-PBE0": -0.08}, "r²SCAN_lowest_sites": {"cell 1": {"charge_correction_in_that_eV": 0.38, "film's_bonds_changed": {"broken": {"Si–Si": 1, "Si–O": 1}, "made": {"Si–O": 1}}, "neighbours_Å": "O 2.09, O 2.18, Si 2.45", "cell's_moment_μB": 4.0, "guest's_Hirshfeld_moment_μB": 4.04, "highest_filled_level": {"over_the_film's_valence_edge_eV": 0.67, "share_on_the_guest": 0.49}, "lowest_empty_level": {"over_the_film's_valence_edge_eV": 1.93, "share_on_the_guest": 0.55}}, "cell 2": {"charge_correction_in_that_eV": 0.37, "film's_bonds_changed": "none", "cell's_moment_μB": 4.0, "guest's_Hirshfeld_moment_μB": 4.1, "highest_filled_level": {"over_the_film's_valence_edge_eV": 0.19, "share_on_the_guest": 0.42}}}}, "+2": {"mean_from_its_crystal_eV": {"r²SCAN": 3.28, "r²SCAN+rVV10": 3.19, "PBEsol": 4.32}, "mean_from_the_free_atom_eV": {"r²SCAN": 0.06, "r²SCAN+rVV10": -0.27, "PBEsol": -0.23, "HSE06": 0.35, "DD-PBE0": 0.19}, "r²SCAN_lowest_sites": {"cell 1": {"charge_correction_in_that_eV": 1.5, "film's_bonds_changed": "none", "neighbours_Å": "O 2.12, O 2.14, O 2.26, O 2.26", "cell's_moment_μB": 5.0, "guest's_Hirshfeld_moment_μB": 4.67, "lowest_empty_level": {"over_the_film's_valence_edge_eV": 0.66, "share_on_the_guest": 0.86}}, "cell 2": {"charge_correction_in_that_eV": 1.41, "film's_bonds_changed": "none", "neighbours_Å": "O 2.12, O 2.21, O 2.21, O 2.24, O 2.25", "cell's_moment_μB": 5.0, "guest's_Hirshfeld_moment_μB": 4.6, "lowest_empty_level": {"over_the_film's_valence_edge_eV": 0.45, "share_on_the_guest": 0.78}}}}}, "charges_with_no_value": {"+3": "In r²SCAN a hole lies in the film, or in a new bond between its anions, in most or all of the cells."}, "doubts": ["Some of these results are doubtful; see the notes after them."], "notes_on_the_results": {"doubts": ["No lower charge than the stablest was tried.", "At charge 0 in cell 1, a site that was lower only by the film's own settling was passed over.", "At charge +1 in cell 1, the film ends 0.75 eV lower in r²SCAN once the guest is taken out again, and that gain isn't counted.", "At charge +2 in cell 1, a site that was lower only by the film's own settling was passed over."]}, "run_times": ["the guest's starting places, by geometry alone, 2 runs: 7 to 8 s each on 4 vCPUs (AMD EPYC 9755).", "relaxations with a learned potential, and not DFT, 16 runs (111 atoms): 4 to 30 s each on one shared H100.", "relaxations at each charge, in r²SCAN at the searches' cutoff, in our DFT code, 2 runs (111 atoms): 221 to 236 s each on one H100.", "relaxations at each charge, in r²SCAN at the searches' cutoff, in our DFT code, 2 runs (111 atoms): 813 to 1,998 s each on 4 vCPUs (AMD EPYC 9755).", "single points in r²SCAN, then r²SCAN+rVV10, then PBEsol, with the search for lower states, in our DFT code, 8 runs (110 to 111 atoms): 56 to 352 s each on 8 vCPUs (AMD EPYC, AMD EPYC 9755).", "single points in HSE06, then DD-PBE0, with the search for lower states, in our DFT code, 2 runs (110 atoms): 13 to 14 s each on one H200.", "relaxations of the film with the guest taken out, in r²SCAN at the searches' cutoff, in our DFT code, 5 runs (110 atoms): 51 to 226 s each on 4 vCPUs (AMD EPYC, AMD EPYC 9755).", "single points in r²SCAN, with the search for lower states, in our DFT code, 3 runs (110 atoms): 62 to 147 s each on 8 vCPUs (AMD EPYC 9755).", "single points in HSE06, then DD-PBE0, with the search for lower states, in our DFT code, 6 runs (111 atoms): 29 to 39 s each on one H100.", "the free atom in r²SCAN, in our DFT code (1 atoms): 28 s on 8 vCPUs (AMD EPYC).", "the free atom in r²SCAN+rVV10, in our DFT code (1 atoms): 37 s on 8 vCPUs (AMD EPYC).", "the free atom in PBEsol, in our DFT code (1 atoms): 21 s on 8 vCPUs (AMD EPYC).", "the free atom in HSE06, in our DFT code (1 atoms): 31 s on 8 vCPUs (AMD EPYC).", "the free atom in DD-PBE0, in our DFT code (1 atoms): 76 s on 8 vCPUs (AMD EPYC 9755).", "the guest's own crystal, relaxed in r²SCAN, in our DFT code (2 atoms): 22 s on 8 vCPUs (AMD EPYC).", "the guest's own crystal, relaxed in r²SCAN+rVV10, in our DFT code (2 atoms): 30 s on 8 vCPUs (AMD EPYC).", "the guest's own crystal, relaxed in PBEsol, in our DFT code (2 atoms): 14 s on 8 vCPUs (AMD EPYC)."]}